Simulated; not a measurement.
{"formula": "Ca2Cu3Si5", "space_group": "Ibam", "property": "plasma frequency and Fermi velocity", "method": {"name": "r²SCAN", "program": "The DFT code and BoltzTraP2 26.3.1", "known_error": "In our tests on 28 metals, its plasma frequencies missed the measured ones by 13% in the median and were mostly too high, most of all in the magnets Fe and FeSn, at 1.7 and 2.6 times the measured."}, "notes": ["BoltzTraP2 interpolated the bands from 832 irreducible k-points. The sums over the Fermi surface are at 300 K, without spin–orbit coupling. The plasma frequency is Drude's, unscreened. All electrons are taken to have one mean free path λ, which isn't calculated. Correlations that make electrons heavier are left out."], "structure": {"cell": {"a": 10.187, "b": 11.263, "c": 5.645}, "sites": [["Ca", "8j", 0.2469, 0.3756, 0], ["Cu", "4a", 0, 0, 0.25], ["Cu", "8j", 0.1296, 0.6291, 0], ["Si", "4b", 0.5, 0, 0.25], ["Si", "8g", 0, 0.2447, 0.25], ["Si", "8j", 0.1395, 0.1206, 0]], "relaxed_in": "r²SCAN", "starting_structure": "a calculated one from the Alexandria database"}, "values": {"plasma_frequency_eV": 3.92, "rms_fermi_velocity_1e5_m_per_s": 6.6, "resistivity_times_mean_free_path_1e-16_ohm_m2": 23.9, "lowest_plasma_frequency_eV": 1.61, "highest_plasma_frequency_eV": 5.27, "resistivity_times_mean_free_path_along_best_axis_1e-16_ohm_m2": 14.2, "resistivity_times_mean_free_path_along_worst_axis_1e-16_ohm_m2": 106}, "ground_state": {"method": "r²SCAN", "program": "dft", "energy_above_hull_meV_per_atom": 51, "magnetic_order": "none"}, "notes_on_the_results": {"notes": ["The plasma frequency is 5.27 eV along c, 3.96 along b and 1.61 along a, with a root mean square of 3.92. On their own k-mesh, these sums have 0.22 states per eV and atom at the Fermi level.", "The resistivity times λ is 14.2 × 10⁻¹⁶ Ω m² along c, 21.8 along b and 106 along a, with a harmonic mean of 23.9.", "The remaining notes are on the crystal's structure and ground state.", "The crystal's relaxation began in space group C2/c with 20 atoms in the primitive cell, and ended within 0.03 Å of the higher symmetry of space group Ibam."]}, "run_times": {"this_property": ["r²SCAN single point with band energies, 7 runs (20 atoms, 144 k-points): from 8 s (bands at 51 k-points) to 66 s (bands at 320 k-points) on 16 vCPUs, summing to 5.2 min.", "BoltzTraP2, band interpolation and Boltzmann transport, 4 runs (20 atoms, 5 bands): from 4 s (120 irreducible k-points) to 9 s (832 irreducible k-points) on 4 vCPUs (Intel Xeon), summing to 25 s.", "Together these used 85 vCPU-minutes."]}}